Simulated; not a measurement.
{"formula": "Li2CeTmSe4", "space_group": "P2/m", "property": "band gap", "method": {"name": "HSE06, without phonons or spin–orbit coupling", "program": "our DFT code", "known_error": "We have no test on such magnets, and in our tests on 44 magnetic insulators of 3d metals HSE06 missed the measured gap by 0.7 eV on average."}, "notes": ["The least direct gap is taken within one spin.", "Real 4f levels can lie within the gap, and absorb light below it.", "Coordinates of k are in the reciprocal axes of the conventional cell.", "The remaining notes are on the crystal's structure and ground state.", "Tm is calculated as trivalent, with its 4f electrons held in the core, so their moment and levels are left out. Its PAW file is pslibrary's, regenerated with an added f projector that was set by agreement with VASP.", "r²SCAN leaves the 4f electron of trivalent Ce at the Fermi level, which can make an insulator a metal. A partly filled 4f shell has several states in r²SCAN, and a calculation can end in one that is up to 0.1 eV per atom above the lowest. Tm's empty 4f level may really lie below the conduction band, and narrow the gap.", "r²SCAN can choose the wrong magnetic order, or give one to a crystal that really has none."], "caution": "The crystal's structure or ground state is in some doubt; see the notes after the results.", "structure": {"cell": {"a": 6.918, "b": 4.118, "c": 7.16, "beta": 110.17}, "sites": [["Li", "1a", 0, 0, 0], ["Li", "1f", 0, 0.5, 0.5], ["Ce", "1e", 0.5, 0.5, 0], ["Tm", "1g", 0.5, 0, 0.5], ["Se", "2m", 0.2442, 0, 0.7348], ["Se", "2n", 0.2501, 0.5, 0.2613]], "relaxed_in": "r²SCAN", "starting_structure": "a calculated one from the Alexandria database"}, "values": {"band_gap_eV": 2.4, "gap_type": "between opposite spins", "valence_top_at": "Γ", "conduction_bottom_at": "zone-boundary point k = (0.5, 0.5, −0.5)", "least_direct_gap_eV": 2.41, "least_direct_gap_at": "Γ"}, "ground_state": {"method": "r²SCAN", "program": "our DFT code", "energy_above_hull_meV_per_atom": 10, "band_gap_eV": 0.66, "magnetic_order_without_the_4f_moments_of_Tm": "ferromagnetic", "kind_of_order_is_decided_in_this_method": false}, "notes_on_the_results": {"notes": ["The valence top is in the minority spin, and the conduction bottom in the other.", "The remaining notes are on the crystal's structure and ground state.", "The magnetic order is undecided, since the lowest states are too close to rank with confidence.", "The magnetic order is in doubt, since the runs that ranked the orders may have filled the orbitals differently."]}, "run_times": {"this_property": ["Our DFT code, HSE06 single point with band energies (8 atoms, 45 k-points, bands at 7 k-points, spin-polarised): 4.2 min on 16 vCPUs (Intel Xeon)."]}}